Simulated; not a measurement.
{"formula": "Sc2Ni17", "space_group": "R-3m", "property": "relaxed structure and formation energy", "method": {"name": "r²SCAN", "program": "dft", "known_error": "On magnetic metals in our tests, it missed measured formation enthalpies by 0.08 eV per atom and volumes by 2% on average. Its competing phases and elements may have used any of our builds. Put on one zero, their energies agreed within 0.13 meV per atom in nine of ten, but about one magnetic run in fifty ended in another state."}, "notes": ["A learned potential took the relaxation's first steps, and DFT finished it. No distortion of lower symmetry was looked for, except any that an order of spins or orbitals brings, so the crystal may be unstable against one.", "The hull is built from a list of measured and predicted phases of these elements, in the same method. Most of those were relaxed by a learned potential and then loosely by DFT, which in a few left the potential's cell as it was.", "In our tests the cohesive energies of 22 transition metals missed by 0.4 eV per atom on average, and a compound carries its elements' errors in proportion.", "The states at the Fermi level are averaged over about 0.1 eV.", "A label such as Ni1 counts that element's sites, in the structure's order.", "The formation energy is relative to hcp Sc (ferromagnetic in r²SCAN, unlike the real metal; the moments lower that metal by about 40 meV per Sc atom) and ferromagnetic fcc Ni.", "r²SCAN can give a metal moments that are too large, or that the real one lacks, and can choose the wrong order."], "values": {"formation_energy_eV_per_atom": -0.138, "energy_above_hull_meV_per_atom": 35, "cohesive_energy_eV_per_atom": 4.72, "band_gap_eV": 0.0, "states_at_fermi_level_per_eV_per_atom": 1.09, "unenhanced_sommerfeld_coefficient_mJ_per_K2_per_mol_of_atoms": 2.56, "density_g_per_cm3": 8.07, "volume_Å3_per_atom": 11.78, "magnetic_order": "ferromagnetic", "kind_of_order_is_decided_in_this_method": true, "net_moment_μB_per_formula_unit": 8.79, "dimensions_of_bonding": 3, "is_polar": false, "nearest_neighbours_Å": {"Ni–Ni": 2.33, "Sc–Ni": 2.83}, "neighbours": {"Sc": "19 Ni at 2.83 to 3.10 Å", "Ni1": "13 Ni at 2.36 to 2.69 Å and 1 Sc at 2.83 Å", "Ni2": "10 Ni (4 at 2.33, 4 at 2.35 and 2 at 2.47 Å) and 2 Sc at 3.10 Å [icosahedron]", "Ni3": "10 Ni at 2.33 to 2.69 Å and 2 Sc at 2.85 Å", "Ni4": "9 Ni at 2.34 to 2.54 Å and 3 Sc (1 at 2.91, 1 at 3.01 and 1 at 3.10 Å) [distorted icosahedron]"}, "shortest_distances_of_other_pairs_Å": {"Sc–Sc": 3.83}, "lowest_mixture_of_other_formulas": [{"formula": "ScNi4", "space_group": "C2/m", "share_of_atoms": 0.526, "formation_energy_eV_per_atom": -0.329, "structure_is_by_analogy": true}, {"formula": "Ni", "share_of_atoms": 0.474}], "energy_above_that_mixture_meV_per_atom": 35}, "structure": {"cell": {"a": 8.09, "c": 11.844}, "sites": [["Sc", "6c", 0, 0, 0.3384], ["Ni", "6c", 0, 0, 0.0997], ["Ni", "9d", 0.5, 0, 0.5], ["Ni", "18f", 0.2989, 0, 0], ["Ni", "18h", 0.1652, 0.8348, 0.487]], "relaxed_in": "r²SCAN", "before_relaxation": {"source": "a calculated one from the Alexandria database", "space_group": "R-3m", "cell": {"a": 8.164, "c": 11.99}, "sites": [["Sc", "6c", 0, 0, 0.3375], ["Ni", "6c", 0, 0, 0.1002], ["Ni", "9d", 0.5, 0, 0.5], ["Ni", "18f", 0.3005, 0, 0], ["Ni", "18h", 0.1652, 0.8348, 0.487]]}}, "notes_on_the_results": {"notes": ["Another structure of this formula, one built by analogy with a form of Lu₂Ni₁₇, in space group P6_3/mmc, lies 6 meV per atom below the crystal. That structure has a formation energy of −0.144 eV per atom and 11.8 Å³ per atom, and is listed with 38 atoms in its primitive cell. On its own mesh of k-points, that structure's gap is zero in r²SCAN."]}, "run_times": {"relaxation_and_ground_state": ["The learned potential PET-OMat, first guess at the structure, which DFT may not use (19 atoms): 10 s on 4 vCPUs (AMD EPYC).", "r²SCAN single point, 2 runs (19 atoms): 21 s (175 k-points, light settings) and 36 s (50 k-points, spin-polarised) on 4 vCPUs (Intel Xeon).", "r²SCAN single point, 11 runs (19 atoms): from 13 s to 92 s (both of those: 175 k-points, spin-polarised, light settings) on 16 vCPUs (Intel Xeon), summing to 5.4 min.", "r²SCAN relaxation, 2 runs (19 atoms, 175 k-points, 5 steps): 20 s and 36 s (spin-polarised) on 16 vCPUs (Intel Xeon).", "r²SCAN single point with band energies (19 atoms, 500 k-points, bands at 110 k-points, spin-polarised): 85 s on 16 vCPUs (Intel Xeon).", "Together these used 2.1 vCPU-hours."]}}